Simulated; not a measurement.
{"formula": "SiNCl", "space_group": "Pca2_1", "property": "electric field gradients and quadrupole couplings", "method": {"name": "r²SCAN+rVV10", "program": "dft", "known_error": "In our tests on 74 crystals, 83 quadrupole couplings of various elements lay typically 10% from the measured ones, and within 25% four times in five, though small ones can be far off."}, "notes": ["The gradients are for atoms at rest. Vzz is the tensor's principal value of largest size. A coupling is the size of eQVzz/h, for the isotope's tabulated quadrupole moment Q (Stone, IAEA, INDC(NDS)-0833, 2021).", "The remaining notes are on the crystal's structure and ground state.", "The gap in r²SCAN+rVV10 is typically 20 to 30% too narrow, by our tests."], "structure": {"cell": {"a": 5.461, "b": 7.861, "c": 4.856}, "sites": [["Si", "4a", 0.0957, 0.0847, 0], ["N", "4a", 0.1263, 0.04, 0.3456], ["Cl", "4a", 0.007, 0.3328, 0.9377]], "relaxed_in": "r²SCAN+rVV10", "starting_structure": "a calculated one from the Alexandria database"}, "values": {"sites": {"Si": {"Vzz_1e21_V_per_m2": 1.61, "asymmetry": 0.59}, "N": {"Vzz_1e21_V_per_m2": -4.88, "asymmetry": 0.06, "isotope": "14N", "quadrupole_coupling_size_MHz": 2.41, "highest_NQR_line_MHz": 1.84}, "Cl": {"Vzz_1e21_V_per_m2": 18.9, "asymmetry": 0.09, "Vzz_axis": "towards a neighbouring Si", "isotope": "35Cl", "quadrupole_coupling_size_MHz": 37.4, "highest_NQR_line_MHz": 18.7}}}, "ground_state": {"method": "r²SCAN+rVV10", "program": "dft", "energy_above_hull_meV_per_atom": 0, "magnetic_order": "none"}, "notes_on_the_results": {"notes": ["Among the atoms of Cl, Vzz lies along 4 different directions.", "By Löwdin's projections, Cl's p orbital along the axis of Vzz holds 1.56 electrons, and the two across it 1.90 each on average. These counts move charge from anions to cations, so they compare only between sites with like neighbours, and to about 0.03 electron. In our tests such counts followed large changes of a gradient, but not always those of about 10%."]}, "run_times": {"this_property": ["r²SCAN+rVV10 single point with electric field gradients (12 atoms, 180 k-points): 26 s on 4 vCPUs (Intel Xeon).", "r²SCAN+rVV10 single point (12 atoms, 180 k-points): 26 s on 4 vCPUs (Intel Xeon).", "Together these used 3.5 vCPU-minutes."]}}